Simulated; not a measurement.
{"formula": "Zr2AuAl", "space_group": "Pmmm", "property": "plasma frequency and Fermi velocity", "method": {"name": "r²SCAN", "program": "The DFT code and BoltzTraP2 26.3.1", "known_error": "In our tests on 28 metals, its plasma frequencies missed the measured ones by 13% in the median and were mostly too high, most of all in the magnets Fe and FeSn, at 1.7 and 2.6 times the measured."}, "notes": ["BoltzTraP2 interpolated the bands from 1074 irreducible k-points. The sums over the Fermi surface are at 300 K, without spin–orbit coupling. The plasma frequency is Drude's, unscreened. All electrons are taken to have one mean free path λ, which isn't calculated. Correlations that make electrons heavier are left out."], "values": {"plasma_frequency_eV": 5.16, "rms_fermi_velocity_1e5_m_per_s": 5.37, "resistivity_times_mean_free_path_1e-16_ohm_m2": 10.5, "lowest_plasma_frequency_eV": 3.49, "highest_plasma_frequency_eV": 6.78, "resistivity_times_mean_free_path_along_best_axis_1e-16_ohm_m2": 6.31, "resistivity_times_mean_free_path_along_worst_axis_1e-16_ohm_m2": 21.4}, "structure": {"cell": {"a": 3.237, "b": 4.145, "c": 5.755}, "sites": [["Zr", "2q", 0, 0, 0.2501], ["Au", "1f", 0.5, 0.5, 0], ["Al", "1h", 0.5, 0.5, 0.5]], "relaxed_in": "r²SCAN", "starting_structure": "a calculated one from the Alexandria database"}, "ground_state": {"method": "r²SCAN", "program": "dft", "energy_above_hull_meV_per_atom": 69, "magnetic_order": "none"}, "notes_on_the_results": {"notes": ["The plasma frequency is 6.78 eV along c, 4.68 along a and 3.49 along b, with a root mean square of 5.16. On their own k-mesh, these sums have 0.68 states per eV and atom at the Fermi level.", "The resistivity times λ is 6.31 × 10⁻¹⁶ Ω m² along c, 12.4 along a and 21.4 along b, with a harmonic mean of 10.5."]}, "run_times": {"this_property": ["r²SCAN single point with band energies, 4 runs (4 atoms, 540 k-points): from 11 s (bands at 168 k-points) to 14 s (bands at 408 k-points) on 4 vCPUs (Intel Xeon), summing to 49 s.", "r²SCAN single point with band energies (4 atoms, 540 k-points, bands at 1,074 k-points): 4 s on 16 vCPUs (AMD EPYC).", "BoltzTraP2, band interpolation and Boltzmann transport, 3 runs (4 atoms, 4 bands): from 7 s (168 irreducible k-points) to 9 s (1,074 irreducible k-points) on 4 vCPUs (Intel Xeon), summing to 24 s.", "Together these used 5.9 vCPU-minutes."]}}